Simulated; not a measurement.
{"formula": "Sr4CuSn8", "space_group": "Pmm2", "property": "Mössbauer parameters", "of": {"nucleus": "119Sn"}, "method": {"name": "r²SCAN", "program": "dft", "known_error": "In our tests its isomer shifts missed 27 measured ones by 0.12 mm/s on average, and its splittings were typically a quarter off, and too large for tin(II)."}, "notes": ["The parameters are for atoms at rest. Velocities are for the γ ray of 23.87 keV. The splitting has the sign of eQVzz, for the excited level's tabulated quadrupole moment Q of −132 mb (Stone, IAEA, INDC(NDS)-0833, 2021). A site's number counts its element's sites in the structure's order.", "The isomer shift is against CaSnO₃ or SnO₂, from the density at the nucleus by a straight line that is fitted to the measured shifts of 27 sites. How well it ranks similar crystals hasn't been tested.", "Spin–orbit coupling is left out, which can move the gradients at and beside Sn. In our tests it moved some heavy elements' by next to nothing, and Bi's in Bi₂Se₃ by over half."], "values": {"sites": {"Sn1": {"isomer_shift_mm_per_s": 2.37, "quadrupole_splitting_mm_per_s": 1.28, "Vzz_1e21_V_per_m2": -15.4, "asymmetry": 0.06, "Vzz_axis": "along c"}, "Sn2": {"isomer_shift_mm_per_s": 1.93, "quadrupole_splitting_mm_per_s": -0.15, "Vzz_1e21_V_per_m2": 1.7, "asymmetry": 0.6, "Vzz_axis": "along a"}, "Sn3": {"isomer_shift_mm_per_s": 2.18, "quadrupole_splitting_mm_per_s": 0.2, "Vzz_1e21_V_per_m2": -2.23, "asymmetry": 0.7, "Vzz_axis": "along a"}, "Sn4": {"isomer_shift_mm_per_s": 2.23, "quadrupole_splitting_mm_per_s": 1.77, "Vzz_1e21_V_per_m2": -20.4, "asymmetry": 0.55, "Vzz_axis": "along c"}, "Sn5": {"isomer_shift_mm_per_s": 2.19, "quadrupole_splitting_mm_per_s": -0.3, "Vzz_1e21_V_per_m2": 3.55, "asymmetry": 0.41, "Vzz_axis": "along a"}, "Sn6": {"isomer_shift_mm_per_s": 2.2, "quadrupole_splitting_mm_per_s": 1.67, "Vzz_1e21_V_per_m2": -19.1, "asymmetry": 0.59, "Vzz_axis": "along c"}, "Sn7": {"isomer_shift_mm_per_s": 2.19, "quadrupole_splitting_mm_per_s": 0.23, "Vzz_1e21_V_per_m2": -2.59, "asymmetry": 0.72, "Vzz_axis": "along a"}, "Sn8": {"isomer_shift_mm_per_s": 2.37, "quadrupole_splitting_mm_per_s": 1.26, "Vzz_1e21_V_per_m2": -15.1, "asymmetry": 0.05, "Vzz_axis": "along c"}}, "mean_isomer_shift_mm_per_s": 2.21}, "structure": {"cell": {"a": 4.45, "b": 4.412, "c": 20.37}, "sites": [["Sr", "1a", 0, 0, 0], ["Sr", "1b", 0, 0.5, 0.5043], ["Sr", "1c", 0.5, 0, 0.2231], ["Sr", "1d", 0.5, 0.5, 0.7222], ["Cu", "1a", 0, 0, 0.7857], ["Sn", "1a", 0, 0, 0.3657], ["Sn", "1a", 0, 0, 0.6578], ["Sn", "1b", 0, 0.5, 0.1547], ["Sn", "1b", 0, 0.5, 0.8646], ["Sn", "1c", 0.5, 0, 0.573], ["Sn", "1c", 0.5, 0, 0.8615], ["Sn", "1d", 0.5, 0.5, 0.0687], ["Sn", "1d", 0.5, 0.5, 0.3624]], "relaxed_in": "r²SCAN", "starting_structure": "a calculated one from the Alexandria database"}, "ground_state": {"method": "r²SCAN", "program": "dft", "energy_above_hull_meV_per_atom": 116, "magnetic_order": "none"}, "notes_on_the_results": {"notes": ["At Sn1, a coarser mesh of k-points changes the quadrupole splitting by 0.09 mm/s.", "At Sn2, a coarser mesh of k-points changes the quadrupole splitting by 0.01 mm/s.", "At Sn3, a coarser mesh of k-points changes the quadrupole splitting by 0.03 mm/s.", "At Sn7, a coarser mesh of k-points changes the quadrupole splitting by 0.02 mm/s.", "At Sn8, a coarser mesh of k-points changes the quadrupole splitting by 0.07 mm/s.", "By Löwdin's projections, Sn1's valence shell holds 1.49 s and 2.62 p electrons, of which the p orbital along the axis of Vzz holds 1.06 electrons, and the two across it 0.78 each on average; Sn4's valence shell holds 1.47 s and 2.78 p electrons, of which the p orbital along the axis of Vzz holds 1.15 electrons, and the two across it 0.82 each on average; Sn6's valence shell holds 1.46 s and 2.79 p electrons, of which the p orbital along the axis of Vzz holds 1.14 electrons, and the two across it 0.82 each on average. These counts move charge from anions to cations, so they compare only between sites with like neighbours, and to about 0.03 electron. In our tests such counts followed large changes of a gradient, but not always those of about 10%. In a few test crystals an s electron was worth about +3.6 mm/s of shift, and a p electron −0.4."]}, "run_times": {"this_property": ["r²SCAN single point with electric field gradients, 2 runs (13 atoms): 23 s (448 k-points) and 47 s (216 k-points) on 16 vCPUs.", "r²SCAN single point (13 atoms, 216 k-points): 59 s on 16 vCPUs (Intel Xeon).", "Together these used 34 vCPU-minutes."]}}